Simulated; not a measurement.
{"formula": "Nd2(C2O4)3·6H2O", "space_group": "P-1", "property": "point defect", "of": {"defect": "O vacancy", "site": ["O", "2i", 0.4223, 0.8725, 0.2058]}, "method": {"name": "r²SCAN+rVV10 supercell at one k-point, searched from several starting structures in PBEsol, corrected for its size, and set against HSE06's band edges", "program": "VASP 6.6.1, with our DFT code for the band edges and the permittivity, and pydefect 0.10.1 for the correction", "known_error": "Seven anion vacancies' levels were 0.6 eV from measured ones on average; formation energies were 0.5 eV off for Schottky and Frenkel pairs, nearly all in halides, and a like calculation of neutral oxygen vacancies was 0.8 eV off."}, "notes": ["Only the nearest neighbours are listed, so longer bonds may be left out.", "The remaining notes are on the crystal's structure and ground state.", "Nd is calculated as trivalent, with its 4f electrons held in the core, so their moment and levels are left out. Its PAW file is pslibrary's, regenerated with an added f projector that was set by agreement with VASP.", "The gap in r²SCAN+rVV10 is usually too narrow, but the 4f levels that are left out, above all Pr's and Tb's, can really lie inside a wide gap, and make the real one narrower still."], "caution": "Some of these results are doubtful; see the notes after them.", "values": {"stable_charges": null, "transition_levels": null, "formation_energy_with_fermi_level_at_valence_band_top_eV": null, "formation_energy_with_fermi_level_in_mid_gap_eV": null}, "structure": {"cell": {"a": 5.965, "b": 7.493, "c": 8.815, "alpha": 98, "beta": 99.83, "gamma": 95.86}, "sites": [["Nd", "2i", 0.0082, 0.3133, 0.2929], ["H", "2i", 0.0399, 0.3614, 0.8784], ["H", "2i", 0.2107, 0.6868, 0.2167], ["H", "2i", 0.3567, 0.7418, 1.0107], ["H", "2i", 0.384, 0.9604, 0.2879], ["H", "2i", 0.4161, 0.0928, 0.7971], ["H", "2i", 0.4598, 0.6446, 0.8724], ["C", "2i", 0.0828, 0.0648, 0.9681], ["C", "2i", 0.1214, 0.9809, 0.4867], ["C", "2i", 0.4457, 0.5254, 0.5719], ["O", "2i", 0.0649, 0.6113, 0.2102], ["O", "2i", 0.133, 0.2247, 0.0401], ["O", "2i", 0.152, 0.0012, 0.8481], ["O", "2i", 0.2024, 0.8527, 0.5439], ["O", "2i", 0.2185, 0.0832, 0.4087], ["O", "2i", 0.2308, 0.4889, 0.5545], ["O", "2i", 0.3191, 0.6559, 0.9135], ["O", "2i", 0.4216, 0.4015, 0.3054], ["O", "2i", 0.4223, 0.8725, 0.2058]], "relaxed_in": "r²SCAN+rVV10", "starting_structure": "a measured one from the Crystallography Open Database"}, "ground_state": {"method": "r²SCAN+rVV10", "program": "our DFT code", "energy_above_hull_meV_per_atom": 30, "magnetic_order_without_4f_moments": "none"}, "notes_on_the_results": {"notes": ["Charges from +2 to −2 were calculated, in a supercell of 114 atoms whose images lie 10.0 Å apart. There, at one mean-value k-point, away from Γ, VASP relaxed 17 defect structures with PBEsol, and then, with r²SCAN+rVV10, the best at each charge that the defect held. A relaxation stops, often at its first step in the second functional, once it is predicted to gain under 4 meV more in the first or 8 meV in the second, and that gain is counted. One that runs out of steps may have up to 50 meV left. The size correction (after Kumagai and Oba) uses a static permittivity of 4.5 to 6.2 by axis. Of three sites it is on the one that is lowest at a charge of 0, by 1.35 and 1.57 eV in PBEsol. Its other charges were started only there, and on another site its levels may differ. Of the nine sites that O has, only three were calculated.", "The band edges are HSE06's, by our DFT code, 4.9 eV apart. Aligned by the mean electrostatic potential, HSE06's valence-band top lies 0.80 eV below r²SCAN+rVV10's, and its conduction-band bottom 0.53 eV above r²SCAN+rVV10's, whose gap is 3.59 eV with the supercell's settings. The 4f electrons of Nd are held in the core, so any band edge, level or trapping that they would bring is left out. Unless it is said below, a deep level stays put while those edges move, so its depth changes by that edge's shift.", "The defect's levels aren't settled, since at a charge of +1, 0, −1 and −2 a run didn't finish or didn't settle.", "The study goes on without counting those runs of the defect, so none of the numbers below is settled. That leaves no calculated state at a charge of +1, −1 and −2, though one there may be stable. It may lie far lower, so any formation energy below may be far too high, and any charge beyond those that were calculated is a guess. As the Fermi level rises through the gap, the defect's charge goes from +2 to 0. (+2/0) isn't settled: at a charge of +1, a state that holds its electron may be missing. Whatever that state's energy, the charges +2 and 0 cross 2.09 eV above the valence-band top and 2.83 eV below the conduction-band bottom. The charge of 0 may not be stable at all, since the state at a charge of +1 may lie lower.", "At a charge of 0, its 2 nearest H (at first 0.98 Å away) move about 0.35 Å inwards, and two H have formed a bond of 0.76 Å. At a charge of +2, one H atom nearby moves 1.5 Å away from the site, and then has 1 O at 1.02 Å, while 3 other H atoms move 0.8 to 1.0 Å, and 4 atoms have between them formed 2 H–O bonds of 0.98 to 1.02 Å.", "Formation energy, not settled: 1.65 eV with the Fermi level in mid-gap (−2.54 eV at the valence-band top and 1.65 eV at the conduction-band bottom), with a chemical potential, counted from the element at 0 K, of −2.08 eV for O, in equilibrium with elemental C, solid CO₂ from the Materials Project and solid H₂O from the Materials Project. By these energies the crystal can't form from H₂ and O₂ at 1000 K and 1 bar (−0.71 eV for H and −1.10 eV for O), so, of the growths that its competing phases allow, the one that needs the least of those gases is taken, whether or not it is the best. Where the energy is below zero, the defect would form until it had moved the Fermi level. These energies put the crystal 30 meV per atom above its competing phases of other formulas, so it is taken as level with them, which narrows the chemical potentials' range or fixes them.", "At a charge of +1, 0, −1 and −2 at least one starting structure didn't settle, or rearranged the whole cell, and is left out.", "These further numbers aren't settled. With a calculated band mass of 8.4 free-electron masses, a hydrogen-like model would bind the electron at a charge of +1 by roughly 17 eV, though it doesn't hold for so tight an orbit."]}, "run_times": {"this_property": ["Our DFT code, r²SCAN single point, 2 runs (38 atoms): 8 s (24 k-points) and 31 s (112 k-points) on 16 vCPUs (Intel Xeon).", "Our DFT code, r²SCAN single point with band energies, 3 runs (38 atoms): from 6 s (60 k-points, bands at 4 k-points) to 20 s (24 k-points, bands at 76 k-points) on 16 vCPUs, summing to 36 s.", "Our DFT code, HSE06 single point with band energies (38 atoms, 18 k-points, bands at 6 k-points): 2.2 min on 16 vCPUs (AMD EPYC).", "Our DFT code, r²SCAN DFPT Γ-point phonons, permittivity and Born charges with their ground state (38 atoms, 24 k-points): 12 min on 16 vCPUs (AMD EPYC).", "pydefect, finite-size charge corrections, 12 runs: 2 to 3 s each on 4 vCPUs (AMD EPYC), summing to 27 s.", "Its runs, timed or not, include those on the perfect crystal, and any on an element, but not those behind its hull of competing phases."]}}